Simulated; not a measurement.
{"formula": "Fe2SnCl8", "space_group": "C2/m", "property": "relaxed structure and formation energy", "method": {"name": "r²SCAN+U+rVV10 (U = 2.5 eV on Fe)", "program": "dft", "known_error": "On oxides and halides with a U in our tests, it missed measured formation enthalpies by 0.03 eV per atom and volumes by 2% on average. Its competing phases and elements may have used any of our builds. Put on one zero, their energies agreed within 0.13 meV per atom in nine of ten, but about one magnetic run in fifty ended in another state."}, "notes": ["A learned potential took the relaxation's first steps, and DFT finished it. No distortion of lower symmetry was looked for, except any that an order of spins or orbitals brings, so the crystal may be unstable against one.", "The values with spin–orbit coupling rest on a further run, with no atom moved and the spins started along c. All the others leave it out.", "The hull is built from a list of measured and predicted phases of these elements, in the same method. Most of those were relaxed by a learned potential and then loosely by DFT, which in a few left the potential's cell as it was.", "The energies of the metals with a U, and of O₂, F₂ and Cl₂, each have a shift that is fitted to measured formation enthalpies.", "A label such as Cl1 counts that element's sites, in the structure's order.", "The formation energy is relative to Fe's fitted energy, grey Sn and Cl₂'s fitted energy.", "Our list of phases has no other structure of this formula, so none was compared.", "A non-collinear magnetic order, of which none was calculated, may be lower.", "In our tests on five chlorides and bromides, the gap in r²SCAN with a U was up to 1.5 eV too narrow.", "r²SCAN+U+rVV10 can choose the wrong magnetic order, or give one to a crystal that really has none."], "caution": "Some of these results are doubtful; see the notes after them.", "structure": {"cell": {"a": 12.748, "b": 7.377, "c": 6.671, "beta": 101.9}, "sites": [["Fe", "4i", 0.1995, 0, 0.666], ["Sn", "2a", 0, 0, 0], ["Cl", "4i", 0.1771, 0, 0.3249], ["Cl", "4i", 0.3708, 0, 0.781], ["Cl", "8j", 0.1115, 0.2301, 0.7736]], "relaxed_in": "r²SCAN+U+rVV10 (U = 2.5 eV on Fe)", "before_relaxation": {"source": "a calculated one from the Alexandria database", "space_group": "C2/m", "cell": {"a": 13.092, "b": 9.099, "c": 6.536, "beta": 97.95}, "sites": [["Fe", "4i", 0.195, 0, 0.6472], ["Sn", "2a", 0, 0, 0], ["Cl", "4i", 0.1799, 0, 0.3023], ["Cl", "4i", 0.356, 0, 0.7706], ["Cl", "8j", 0.1097, 0.1902, 0.7635]]}}, "values": {"formation_energy_eV_per_atom": -1.017, "energy_above_hull_meV_per_atom": 145, "band_gap_eV": 1.74, "gap_is_direct": true, "least_direct_gap_eV": 1.74, "density_g_per_cm3": 2.78, "volume_Å3_per_atom": 27.9, "magnetic_order": "antiferromagnetic", "kind_of_order_is_decided_in_this_method": true, "net_moment_μB_per_formula_unit": 0.0, "formation_energy_with_spin_orbit_eV_per_atom": -1.013, "band_gap_with_spin_orbit_eV": 1.74, "dimensions_of_bonding": 1, "is_polar": false, "nearest_neighbours_Å": {"Fe–Cl": 2.16, "Sn–Cl": 2.79}, "neighbours": {"Fe": "4 Cl (1 at 2.16 and 3 at 2.23 Å) [FeCl₄ tetrahedron, angles 99 to 115°]", "Sn": "6 Cl (2 at 2.79 and 4 at 2.84 Å) [SnCl₆ octahedron, angles 73 to 107°]", "Cl1": "1 Fe at 2.23 Å and 1 Sn at 2.79 Å (Fe–Cl–Sn 135°)", "Cl2": "1 Fe at 2.16 Å", "Cl3": "1 Fe at 2.23 Å and 1 Sn at 2.84 Å (Fe–Cl–Sn 93°)"}, "shortest_distances_of_other_pairs_Å": {"Fe–Sn": 3.71}, "lowest_mixture_of_other_formulas": [{"formula": "FeCl2", "space_group": "C2/m", "share_of_atoms": 0.545, "formation_energy_eV_per_atom": -1.217, "structure_is_from": "the Materials Project"}, {"formula": "SnCl4", "space_group": "P2_1/c", "share_of_atoms": 0.455, "formation_energy_eV_per_atom": -1.094, "structure_is_from": "the Materials Project"}], "energy_above_that_mixture_meV_per_atom": 145}, "notes_on_the_results": {"notes": ["The crystal's relaxation moved far from the starting structure.", "Through its 4 Cl, Fe shares an edge with 1 Sn, and a corner with 1 Sn. Through its 6 Cl, Sn shares edges with 2 Fe, and corners with 2 Fe.", "The strongest bonds, judged by their lengths, form chains, and the shortest contact between those is Cl–Cl at 3.52 Å.", "Occupations of the d shells' natural orbitals, out of 1 for each spin, with U = 2.5 eV on Fe: Fe, majority 1.00 × 4, 0.99 and minority 0.25, 0.24, 0.23, 0.16, 0.12.", "The band gap is direct, at the zone-boundary point k = (1, 0, 0). Here k is in the reciprocal axes of the conventional cell."]}, "run_times": {"relaxation_and_ground_state": ["The learned potential PET-OMat, first guess at the structure, which DFT may not use (11 atoms): 13 s on 4 vCPUs (AMD EPYC).", "r²SCAN+U+rVV10 single point, 9 runs (11 atoms): from 9 s (24 k-points, light settings) to 20 s (30 k-points, spin-polarised, light settings) on 4 vCPUs (Intel Xeon), summing to 2.0 min.", "r²SCAN+U+rVV10 single point, 16 runs (spin-polarised, light settings): from 4 s (11 atoms, 60 k-points) to 27 s (22 atoms, 30 k-points) on 16 vCPUs, summing to 2.5 min.", "r²SCAN+U+rVV10 relaxation, 4 runs (11 atoms, spin-polarised): from 5 s (30 k-points, 2 steps) to 45 s (135 k-points, 5 steps) on 16 vCPUs, summing to 81 s.", "r²SCAN+U+rVV10 single point with band energies, 2 runs (11 atoms, 135 k-points, spin-polarised): 12 s (bands at 5 k-points) and 16 s (bands at 76 k-points) on 16 vCPUs (AMD EPYC).", "r²SCAN+U+rVV10 single point with band energies (11 atoms, 24 k-points, bands at 11 k-points, spin-polarised): 19 s on 4 vCPUs (Intel Xeon).", "r²SCAN+U+rVV10+SOC single point with band energies (11 atoms, 24 k-points, bands at 11 k-points): 21 s on 16 vCPUs (AMD EPYC).", "Together these used 84 vCPU-minutes."]}}